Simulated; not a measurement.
{"formula": "CoW2Cl10", "space_group": "Cc", "property": "piezoelectric response", "method": {"name": "r²SCAN+U+rVV10 (U = 2.3 eV on Co and 3 eV on W), from the Berry phases and stresses of strained cells, the Born charges and the vibrations at Γ, at 0 K, with those charges from Berry phases, and with the electronic permittivity in HSE06, in its magnetic order", "program": "dft", "known_error": "In our tests of r²SCAN on three crystals like wurtzite, d₃₃ was 2 to 20% from the measured one, and a soft crystal's coefficients, or those whose electrons' and atoms' parts largely cancel, can be much further off; none of those tests was on a magnet."}, "notes": ["Perturbation theory here doesn't take r²SCAN with spin, so the electronic permittivity, on which k² and g rest in part, is HSE06's. In our tests HSE06's electronic permittivity was 5% below the measured one in MnO, and 7 to 25% below PBEsol+U's in four oxides.", "The coefficients are the independent ones of one domain, in Voigt's notation, with x along a and y in the plane of a and b. e is for a held strain, and d for a free crystal. Both change sign in the inverted crystal.", "The values leave out spin–orbit coupling.", "The remaining notes are on the crystal's structure and ground state.", "The magnetic orders were compared without spin–orbit coupling, which is strong on W, and can change which is lowest.", "r²SCAN+U+rVV10 can choose the wrong magnetic order, or give one to a crystal that really has none.", "With a U, an order of the d orbitals can distort a crystal far more than it really does."], "caution": "Some of these results are doubtful; see the notes after them.", "structure": {"cell": {"a": 6.169, "b": 17.815, "c": 11.764, "beta": 101.45}, "sites": [["Co", "4a", 0, 0.0404, 0], ["W", "4a", 0.0034, 0.2452, 0.0012], ["W", "4a", 0.0045, 0.4516, 0.0019], ["Cl", "4a", 0.1123, 0.1524, 0.8833], ["Cl", "4a", 0.1165, 0.3452, 0.8838], ["Cl", "4a", 0.1359, 0.0466, 0.3784], ["Cl", "4a", 0.1365, 0.4533, 0.3837], ["Cl", "4a", 0.1605, 0.2486, 0.388], ["Cl", "4a", 0.3468, 0.2506, 0.1142], ["Cl", "4a", 0.3669, 0.045, 0.1197], ["Cl", "4a", 0.3739, 0.4533, 0.1253], ["Cl", "4a", 0.3921, 0.1549, 0.6192], ["Cl", "4a", 0.3931, 0.3473, 0.619]], "relaxed_in": "r²SCAN+U+rVV10 (U = 2.3 eV on Co and 3 eV on W)", "starting_structure": "a calculated one from the Materials Project"}, "values": {"largest_longitudinal_e_C_per_m2": 0.01, "largest_longitudinal_d_pC_per_N": 0.3, "largest_shear_d_pC_per_N": 0.6, "size_of_hydrostatic_d_pC_per_N": 0.4, "largest_longitudinal_g_mV_m_per_N": 4.8, "largest_thickness_coupling_k2_percent": 0.0, "largest_shear_thickness_coupling_k2_percent": 0.0, "largest_clamped_film_e31f_C_per_m2": 0.01, "largest_harvesting_figure_GPa": 0.0, "e_C_per_m2": {"e11": -0.01, "e12": -0.01, "e13": 0.0, "e15": 0.0, "e24": 0.0, "e26": -0.01, "e31": -0.01, "e32": -0.01, "e33": 0.0, "e35": 0.0}, "d_pC_per_N": {"d11": -0.3, "d12": -0.1, "d13": 0.0, "d15": 0.1, "d24": 0.3, "d26": -0.5, "d31": -0.1, "d32": -0.1, "d33": 0.1, "d35": -0.1}, "elastic_constants_GPa": {"C11": 35.9, "C12": 11.7, "C13": 5.7, "C22": 55.8, "C23": 6.6, "C33": 26.0, "C44": 5.5, "C55": 5.8, "C66": 11.2, "C15": -0.7, "C25": 1.1, "C35": 0.8, "C46": 1.5}}, "ground_state": {"method": "r²SCAN+U+rVV10", "program": "dft", "energy_above_hull_meV_per_atom": 18, "magnetic_order": "ferrimagnetic", "kind_of_order_is_decided_in_this_method": false}, "notes_on_the_results": {"notes": ["The longitudinal e is largest in size along (x, y, z) = (0.88, 0.45, 0.17), at −0.01 C/m². Of that, 0.00 comes from the electrons with the atoms held, and −0.01 from the atoms' shifts.", "A plate's most nearly longitudinal thickness vibration has a coupling k² of under 0.1%, however the plate is cut. A shear thickness vibration's k² is under 0.1% in any cut.", "In a film that its substrate holds in the plane, the transverse coefficient e₃₁,f, which is the charge on its faces for a stretch in the plane, is up to 0.01 C/m² in size, with the film's normal along (x, y, z) = (0.19, 0.00, 0.98). The harvesting figure e₃₁,f²/ε is under 0.1 GPa.", "In size, the largest longitudinal d is 0.3 pC/N, along (x, y, z) = (0.74, 0.67, −0.07). The largest voltage coefficient g of a plate with electrodes on its faces, which is d over the free crystal's permittivity, both along its normal, is 4.8 mV m/N, along (x, y, z) = (0.99, 0.00, 0.13). The largest shear coefficient of any cut is 0.6 pC/N in size, with the field along b, and the shear in a plane that contains the field. The hydrostatic coefficient, which is the polarisation that an equal pressure on all sides gives, is 0.4 pC/N in size.", "No total e here reaches 0.1 C/m², and two programs' values can differ by 0.02 C/m², so e and the figures that follow from it are rough.", "For comparison, the crystal was relaxed again and calculated wholly in PBEsol, with a U of 3.32 eV on Co and 6.2 eV on W, without dispersion forces. Its volume there is 8.8% larger, and its space group is C2/c. Its gap on the k-mesh is then 0.95 eV. That gives a crystal whose symmetry forbids the effect. That relaxation, and any run in PBEsol with phonons or Berry phases, count in this record's times, but not in its values.", "The remaining notes are on the crystal's structure and ground state.", "The crystal's relaxation moved far from the starting structure.", "The crystal's structure is within 0.1 Å of space group C2/c.", "The crystal's relaxation began in space group C2/c with 26 atoms in the primitive cell, and didn't keep that symmetry.", "The magnetic order is undecided, since the lowest states are too close to rank with confidence.", "A U works against bonds between atoms of Mo or W, and favours moments in their place. In this crystal, atoms of Mo or W have moments, and their polyhedra share edges or faces. Not all such neighbours really bond. But if these do, their moments, their couplings and the gap may be false, and a form with shorter bonds may be more stable.", "The gap in r²SCAN+U+rVV10 may be too narrow, but a U on Mo or W can also open a gap in a crystal that is really a metal."]}, "run_times": {"this_property": ["r²SCAN+U+rVV10 finite-difference Γ-point phonons with their ground state (26 atoms, 72 k-points, spin-polarised): 1.8 h on 16 vCPUs (AMD EPYC).", "r²SCAN+U+rVV10 single point with Berry-phase polarisation, 88 runs (26 atoms, spin-polarised): from 1.7 min (144 k-points) to 15 min (256 k-points) on 16 vCPUs, summing to 6.5 h.", "HSE06 single point (26 atoms, 16 k-points, spin-polarised): 39 min on 16 vCPUs (Intel Xeon).", "HSE06 DFPT permittivity and Born charges with their ground state (26 atoms, 16 k-points, further k-points of its own for the field's response, spin-polarised): 35 min on 32 vCPUs (AMD EPYC).", "PBEsol+U single point, 2 runs (26 atoms, 16 k-points, spin-polarised): 46 to 72 s each on 4 vCPUs.", "PBEsol+U single point (26 atoms, 96 k-points, spin-polarised): 68 s on 16 vCPUs (Intel Xeon).", "PBEsol+U search for the lowest filling of the orbitals (26 atoms, 5 k-points, spin-polarised, light settings): 8.4 min on 4 vCPUs (Intel Xeon).", "PBEsol+U relaxation, 3 runs (26 atoms, spin-polarised): from 33 s (72 k-points, 2 steps) to 3.6 min (45 k-points, 14 steps) on 16 vCPUs, summing to 4.8 min.", "Together these used 163 vCPU-hours."]}}